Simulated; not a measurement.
{"formula": "Li3Pm2DySe6", "space_group": "C2/m", "property": "refractive index and optical absorption", "method": {"name": "r²SCAN by independent particles, moved to HSE06's gap, without excitons, local fields, phonons or spin–orbit coupling", "program": "our DFT code", "known_error": "We have no test with 4f electrons held in the core, and in our tests on 54 other crystals with direct gaps over 1.2 eV, it missed the refractive index measured below the gap by 3% on average."}, "notes": ["The 4f electrons of Pm and Dy are held in the core, so every transition from or to them is missing, and the real crystal can absorb light below these onsets.", "The onsets share the error of HSE06's gap. In our tests on six semiconductors with 4f electrons in the core, HSE06's gap was narrower than the measured one, mostly an edge of absorption, by 0.35 eV on average and by up to 0.6.", "Coordinates of k are in the reciprocal axes of the conventional cell.", "The remaining notes are on the crystal's structure and ground state.", "Pm and Dy are calculated as trivalent, with their 4f electrons held in the core, so those moments and levels are left out. Their PAW files are pslibrary's, regenerated with an added f projector that was set by agreement with VASP.", "The gap in r²SCAN is typically 20 to 30% too narrow, by our tests."], "caution": "Some of these results are doubtful; see the notes after them.", "values": {"refractive_index_at_long_wavelengths": 2.49, "electronic_permittivity": 6.19, "refractive_index_at_589_nm": 2.68, "refractive_index_at_589_nm_by_polarisation": {"perpendicular to the ab plane": 2.58, "along a": 2.73, "along b": 2.73}, "birefringence_at_long_wavelengths": 0.111, "birefringence_at_589_nm": 0.15, "abbe_number": null, "onset_of_direct_absorption_at_1_per_μm_eV": 3.27, "onset_above_band_gap_eV": 1.05, "onset_of_direct_absorption_at_10_per_μm_eV": 3.34, "direct_absorption_at_589_nm_per_μm": 0, "efficiency_of_an_ideal_solar_cell_0.5_μm_thick_by_direct_absorption_percent": 1.7}, "structure": {"cell": {"a": 7.157, "b": 12.4, "c": 6.935, "beta": 110.07}, "sites": [["Li", "2a", 0, 0, 0], ["Li", "4g", 0, 0.3365, 0], ["Pm", "4h", 0, 0.1669, 0.5], ["Dy", "2d", 0, 0.5, 0.5], ["Se", "4i", 0.2579, 0, 0.7537], ["Se", "8j", 0.2481, 0.3369, 0.7552]], "relaxed_in": "r²SCAN", "starting_structure": "a calculated one from the Alexandria database"}, "ground_state": {"method": "r²SCAN", "program": "our DFT code", "energy_above_hull_meV_per_atom": 2, "magnetic_order_without_4f_moments": "none"}, "notes_on_the_results": {"notes": ["Every transition is moved up by 0.44 eV, which makes the least direct gap 2.77 eV, as in HSE06. The band gap in HSE06 is 2.21 eV, and without phonons nothing is absorbed between the two.", "The transition across r²SCAN's least direct gap, at the zone-boundary point k = (0.5, 0.5, −0.5), is forbidden or nearly so: its Kane energy 2|p|²/m is under 0.01 eV. The first transition at that point whose mean Kane energy is 1 eV or more lies 0.53 eV higher.", "Direct absorption that is under 1 per μm, but can still matter in a thick piece, begins at the least direct gap of 2.77 eV.", "The polarisations' onsets lie close together: their spread, from where one reaches 1 per μm to where all do, is 0.02 eV.", "Up to 10 eV, the mean ε₂, smoothed by 0.1 eV, has peaks of 11 at 3.9 eV and 11 at 6.2 eV.", "The mean index rises by 0.1769 from 656 to 486 nm, for an Abbe number of 9.5, which doesn't count, since with phonons the crystal would absorb some of that light across its indirect gap.", "Sunlight (AM1.5G) offers 10.4 mA/cm² above the band gap of 2.21 eV, of which a film 500 nm thick on a mirror, with no reflection at its front, absorbs 1.0 by direct transitions. With only the radiative loss of a perfect absorber with that gap, a film's efficiency would be 1.7%. With so indirect a gap a real film also absorbs with a phonon's help, as silicon does, and could be far more efficient."]}, "run_times": {"this_property": ["Our DFT code, HSE06 single point with band energies (12 atoms, 36 k-points, bands at 3 k-points): 2.3 min on 16 vCPUs (Intel Xeon).", "Our DFT code, r²SCAN single point with independent-particle optics (12 atoms, 4×4×4 k-mesh, 138 bands, k·p interpolation between the k-points): 2.8 min on 4 vCPUs (Intel Xeon).", "Our DFT code, r²SCAN single point with independent-particle optics (12 atoms, 4×4×4 k-mesh, 1 k-point for the optics, 36 empty bands): 26 s on 4 vCPUs (Intel Xeon).", "Together these used 50 vCPU-minutes."]}}